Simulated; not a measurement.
{"formula": "K2UO3S", "space_group": "Immm", "property": "spin–orbit splittings at the band edges", "method": {"name": "r²SCAN with spin–orbit coupling", "program": "dft", "known_error": "In our tests on 11 semiconductors with no atom heavier than tellurium, r²SCAN's split-off energies were typically 5% under the measured ones (in Carrier and Wei, arXiv:cond-mat/0403409), while its gaps are usually too narrow, and its spin splittings have had only one test against measurement (Sakano et al., arXiv:1205.3005)."}, "notes": ["The bands, and so the gap, were made self-consistent with spin–orbit coupling, with no atom moved.", "The crystal has an inversion, which with time reversal keeps every level twofold, so no band's spins are split.", "Coordinates of k are in the reciprocal axes of the conventional cell.", "The remaining notes are on the crystal's structure and ground state.", "Where empty 5f levels set the gap, that in r²SCAN can be far narrower than a hybrid functional's, and we haven't tested it against measurement.", "With spin–orbit coupling a gap in r²SCAN is usually too narrow, so it needn't be nearer the real one than the gap without."], "structure": {"cell": {"a": 4.303, "b": 5.443, "c": 13.32}, "sites": [["K", "4i", 0, 0, 0.3397], ["U", "2a", 0, 0, 0], ["O", "2b", 0, 0.5, 0.5], ["O", "4i", 0, 0, 0.1412], ["S", "2d", 0.5, 0, 0.5]], "relaxed_in": "r²SCAN", "starting_structure": "a calculated one from the Alexandria database"}, "values": {"r²SCAN_gap_without_the_coupling_eV": 2.04, "r²SCAN_gap_with_the_coupling_eV": 1.5, "valence_top_at": "zone-boundary point k = (0, 0, 1)", "conduction_bottom_at": "near k = (0.5, 0.5, 0.17)", "valence_spin_splitting_meV": 0, "valence_spin_splitting_coefficient_α_eV_Å": 0, "conduction_spin_splitting_meV": 0, "conduction_spin_splitting_coefficient_α_eV_Å": 0}, "ground_state": {"method": "r²SCAN", "program": "dft", "energy_above_hull_meV_per_atom": 106, "magnetic_order": "none"}, "notes_on_the_results": {"notes": ["Without the coupling, neither edge is a threefold level that lies clear of the other bands, so no split-off energy is given."]}, "run_times": {"this_property": ["r²SCAN+SOC single point with band energies (7 atoms, 72 k-points, with a search for the band edges over many further k-points): 8 s on 16 vCPUs (Intel Xeon)."]}}